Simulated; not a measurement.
{"material": "monolayer WSe₂ on Al(110)", "family": "contacts to monolayer semiconductors", "design": {"channel": "WSe2", "contact": "Al", "face": "(110)"}, "system": "monolayer WSe₂ on Al(110)", "channel": "WSe₂", "contact": "Al", "contact_structure": "fcc", "contact_face": "(110)", "method": "One unstrained sheet on a slab of the contact, relaxed in r²SCAN+rVV10 by our DFT code, with 0.1 eV of Gaussian smearing, from a structure that the learned potential PET-MAD had chosen and relaxed. The Fermi level and the electrostatic potential are from r²SCAN+rVV10 single points in our DFT code. The work of separation is from r²SCAN+rVV10 single points on the whole and its two parts, in our DFT code. The free sheet's HSE06 band edges, from our DFT code, with corrections for spin–orbit coupling and the k-mesh from r²SCAN+rVV10 in VASP 6.6.1 (our patched build), are placed by the electrostatic potential at the sheet's innermost atoms. The values are the cells' weighted mean. The sheet can shift the work function even of this contact's underside, so that is taken from a single point on each bare slab, with the contact's atoms left in place, in r²SCAN+rVV10 in our DFT code. The change in the vacuum level is counted from that bare underside too, so it includes any change that the sheet makes by moving the contact's top atoms.", "check_against_measurements": {"summary": "Against published spectra of 18 monolayers on clean conductors (such as those of Bruix et al.), hole barriers were 0.20 eV off (root mean square, and 0.64 at worst), and the change from one channel to another 0.13 eV off, while three monolayer transistors' electron barriers (Xing et al. and Liu et al.) were 0.16 to 0.63 eV under the calculated ones. The change from one contact to another is much less sure: in those spectra it was 0.23 eV off, no better than predicting no change (0.20), and in devices, mostly of thicker flakes that were calculated as one sheet, it was 0.34 eV off against 0.42, a gain that rests on one laboratory's series, with only 5 of 14 large calculated changes measured at half their size or more. One more measured contact gave no result, as its relaxation didn't settle. A later comparison, with one spectrum each of MoSSe, WSSe, PtTe₂, phosphorene, arsenene and PbI₂ (such as that of Sakano et al.), was worse: their hole barriers were 0.38 eV off (0.73 for phosphorene), and a change of channel 0.41 eV, against 0.73 for predicting none. Beyond those, only the dichalcogenides of Mo and W, PtSe₂, InSe and GaSe were compared. The other properties, the metallic compounds and most of the other contacts weren't.", "properties": {"electron barrier": {"bar": "missed, with an error of 0.23 eV in a change of contact in spectra, against 0.20 for predicting no change, though it met the bar in devices and, over all the spectra, for a change of channel", "least_change_taken_as_resolved": "0.45 eV"}, "hole barrier": {"bar": "missed, with an error of 0.23 eV in a change of contact in spectra, against 0.20 for predicting no change, though it met the bar in devices and, over all the spectra, for a change of channel", "least_change_taken_as_resolved": "0.45 eV"}}, "failed": {"a barrier's change between two contacts, against spectra": "an error in a change of 0.23 eV, against a bar of 0.40 and 0.20 for predicting no change, though it beat that against devices"}}, "limits": "This is an ideal, clean and static contact to an undoped sheet, unlike a metal that is evaporated straight onto one. The free sheet's edges are moved rigidly, which leaves out the contact's screening of the gap and the mixing of their states. Barriers read from transistors can be far lower. Only pure Fe, Co and Ni have spin, and no charge density wave is looked for, though a contact's free top layer can relax into one. A thin slab's work function and the change in its vacuum level swing with its thickness, and the sheet can settle differently on each slab. Here the two slabs' changes are 0.02 eV apart (0.4% of the work function).", "definitions": "The electron barrier is the sheet's conduction edge less the Fermi level, and the hole barrier the Fermi level less its valence edge. The spacing is between the two facing planes of atoms. The work of separation parts the two without letting either relax.", "free_sheet": {"structure": "2H", "lattice_A": [3.299, 3.299], "ionisation_energy_eV": 5.229, "electron_affinity_eV": 3.48}, "values": {"electron_barrier_eV": 0.604, "hole_barrier_eV": 1.146, "work_function_of_slab_underside_eV": 4.003, "vacuum_level_change_on_adding_sheet_eV": 0.103, "rigid_work_of_separation_J_per_m2": 0.443, "spacing_between_outer_planes_A": 2.869}, "cells": [{"contact_thickness": "6 planes", "contact_strains": [0.0129, -0.0076], "area_A2": 113.09, "weight": 0.5, "values": {"electron_barrier_eV": 0.534, "hole_barrier_eV": 1.215, "work_function_of_slab_underside_eV": 3.942, "vacuum_level_change_on_adding_sheet_eV": 0.094, "rigid_work_of_separation_J_per_m2": 0.456, "spacing_between_outer_planes_A": 2.835}, "largest_force_eV_per_A": 0.01, "structure_from_learned_potential": {"cell_A": [[-9.896, 0.0, 0.0], [3.299, -11.427, 0.0], [0.0, 0.0, 27.007]], "symbols": ["W", "Se", "Se", "W", "Se", "Se", "W", "Se", "Se", "W", "Se", "Se", "W", "Se", "Se", "W", "Se", "Se", "W", "Se", "Se", "W", "Se", "Se", "W", "Se", "Se", "W", "Se", "Se", "W", "Se", "Se", "W", "Se", "Se", "Al", "Al", "Al", "Al", "Al", "Al", "Al", "Al", "Al", "Al", "Al", "Al", "Al", "Al", "Al", "Al", "Al", "Al", "Al", "Al", "Al", "Al", "Al", "Al", "Al", "Al", "Al", "Al", "Al", "Al", "Al", "Al", "Al", "Al", "Al", "Al", "Al", "Al", "Al", "Al", "Al", "Al", "Al", "Al", "Al", "Al", "Al", "Al", "Al", "Al", "Al", "Al", "Al", "Al", "Al", "Al", "Al", "Al", "Al", "Al"], "positions_A": [[-9.159, -16.001, 18.333], [-9.149, -14.096, 20.001], [-9.172, -14.089, 16.682], [-10.811, -13.143, 18.34], [-10.799, -11.236, 20.006], [-10.82, -11.242, 16.682], [-12.46, -10.289, 18.336], [-12.449, -8.382, 20.003], [-12.463, -8.398, 16.672], [-5.851, -16.002, 18.316], [-5.855, -14.103, 19.996], [-5.835, -14.094, 16.665], [-7.5, -13.148, 18.321], [-7.501, -11.247, 19.996], [-7.483, -11.248, 16.671], [-9.15, -10.294, 18.324], [-9.15, -8.388, 19.99], [-9.141, -8.391, 16.675], [-10.804, -7.435, 18.324], [-10.798, -5.53, 19.992], [-10.809, -5.522, 16.677], [-2.553, -16.003, 18.331], [-2.556, -14.102, 20.007], [-2.551, -14.101, 16.671], [-4.2, -13.145, 18.333], [-4.208, -11.243, 20.006], [-4.203, -11.243, 16.668], [-5.849, -10.289, 18.328], [-5.858, -8.385, 19.996], [-5.852, -8.382, 16.66], [-7.499, -7.431, 18.317], [-7.507, -5.53, 19.993], [-7.494, -5.517, 16.658], [-4.207, -7.435, 18.33], [-4.204, -5.531, 20.002], [-4.206, -5.538, 16.671], [-8.317, -2.293, 13.938], [-4.903, 0.012, 13.967], [-6.655, -4.573, 13.908], [-3.252, -2.298, 13.927], [-0.054, 0.015, 13.932], [-4.959, -6.82, 13.902], [-1.616, -4.574, 13.854], [-3.27, -9.092, 13.95], [0.019, -6.84, 13.824], [1.636, -9.116, 13.874], [-0.831, -2.264, 12.644], [-4.117, -11.422, 12.717], [0.827, -4.555, 12.624], [-5.782, -2.257, 12.702], [-2.489, 0.004, 12.662], [-7.405, -6.864, 12.635], [-4.14, -4.532, 12.671], [-5.753, -9.157, 12.684], [-2.488, -6.837, 12.657], [-0.84, -9.144, 12.664], [-3.299, -2.286, 11.12], [0.0, 0.0, 11.12], [-1.649, -4.571, 11.12], [-8.247, -2.286, 11.12], [-4.948, 0.0, 11.12], [0.0, -6.856, 11.12], [-6.598, -4.571, 11.12], [1.649, -9.142, 11.12], [-4.948, -6.856, 11.12], [-3.299, -9.142, 11.12], [-5.773, -2.286, 9.794], [-2.474, 0.0, 9.794], [-4.124, -4.571, 9.794], [-0.825, -2.286, 9.794], [-4.124, -11.427, 9.794], [-2.474, -6.856, 9.794], [0.825, -4.571, 9.794], [-0.825, -9.142, 9.794], [-7.422, -6.856, 9.794], [-5.773, -9.142, 9.794], [-8.247, -2.286, 8.285], [-1.649, -11.427, 8.285], [-6.598, -4.571, 8.285], [-3.299, -2.286, 8.285], [0.0, 0.0, 8.285], [-4.948, -6.856, 8.285], [-1.649, -4.571, 8.285], [-3.299, -9.142, 8.285], [0.0, -6.856, 8.285], [1.649, -9.142, 8.285], [-0.825, -2.286, 7.0], [-4.124, -11.427, 7.0], [0.825, -4.571, 7.0], [-5.773, -2.286, 7.0], [-2.474, 0.0, 7.0], [-7.422, -6.856, 7.0], [-4.124, -4.571, 7.0], [-5.773, -9.142, 7.0], [-2.474, -6.856, 7.0], [-0.825, -9.142, 7.0]]}, "structure_after_dft": {"cell_A": [[-9.896, 0.0, 0.0], [3.299, -11.427, 0.0], [0.0, 0.0, 27.007]], "symbols": ["W", "Se", "Se", "W", "Se", "Se", "W", "Se", "Se", "W", "Se", "Se", "W", "Se", "Se", "W", "Se", "Se", "W", "Se", "Se", "W", "Se", "Se", "W", "Se", "Se", "W", "Se", "Se", "W", "Se", "Se", "W", "Se", "Se", "Al", "Al", "Al", "Al", "Al", "Al", "Al", "Al", "Al", "Al", "Al", "Al", "Al", "Al", "Al", "Al", "Al", "Al", "Al", "Al", "Al", "Al", "Al", "Al", "Al", "Al", "Al", "Al", "Al", "Al", "Al", "Al", "Al", "Al", "Al", "Al", "Al", "Al", "Al", "Al", "Al", "Al", "Al", "Al", "Al", "Al", "Al", "Al", "Al", "Al", "Al", "Al", "Al", "Al", "Al", "Al", "Al", "Al", "Al", "Al"], "positions_A": [[-9.155, -15.999, 18.379], [-9.15, -14.091, 20.041], [-9.162, -14.085, 16.707], [-10.808, -13.139, 18.382], [-10.801, -11.232, 20.044], [-10.814, -11.235, 16.706], [-12.457, -10.284, 18.38], [-12.45, -8.378, 20.044], [-12.458, -8.388, 16.698], [-5.849, -16.0, 18.367], [-5.85, -14.098, 20.036], [-5.84, -14.091, 16.696], [-7.498, -13.14, 18.374], [-7.499, -11.239, 20.041], [-7.486, -11.241, 16.7], [-9.148, -10.285, 18.379], [-9.148, -8.38, 20.04], [-9.141, -8.385, 16.697], [-10.8, -7.431, 18.379], [-10.798, -5.523, 20.038], [-10.803, -5.52, 16.699], [-2.551, -16.0, 18.373], [-2.553, -14.098, 20.046], [-2.55, -14.095, 16.7], [-4.197, -13.141, 18.378], [-4.204, -11.238, 20.048], [-4.201, -11.237, 16.7], [-5.846, -10.285, 18.377], [-5.853, -8.379, 20.041], [-5.851, -8.379, 16.692], [-7.498, -7.43, 18.369], [-7.502, -5.525, 20.035], [-7.496, -5.519, 16.688], [-4.205, -7.43, 18.374], [-4.203, -5.526, 20.042], [-4.203, -5.531, 16.695], [-8.282, -2.286, 13.869], [-4.918, -0.002, 13.884], [-6.619, -4.57, 13.858], [-3.274, -2.301, 13.868], [-0.031, 0.004, 13.874], [-4.944, -6.844, 13.86], [-1.634, -4.582, 13.843], [-3.275, -9.127, 13.879], [0.003, -6.858, 13.837], [1.634, -9.136, 13.859], [-0.827, -2.286, 12.59], [-4.125, -11.427, 12.607], [0.821, -4.574, 12.592], [-5.779, -2.275, 12.601], [-2.472, -0.004, 12.592], [-7.421, -6.868, 12.601], [-4.128, -4.555, 12.594], [-5.771, -9.153, 12.611], [-2.472, -6.848, 12.592], [-0.82, -9.144, 12.594], [-3.299, -2.286, 11.098], [0.0, 0.0, 11.098], [-1.649, -4.571, 11.098], [-8.247, -2.286, 11.098], [-4.948, 0.0, 11.098], [0.0, -6.856, 11.098], [-6.598, -4.571, 11.098], [1.649, -9.142, 11.098], [-4.948, -6.856, 11.098], [-3.299, -9.142, 11.098], [-5.773, -2.286, 9.776], [-2.474, 0.0, 9.776], [-4.124, -4.571, 9.776], [-0.825, -2.286, 9.776], [-4.124, -11.427, 9.776], [-2.474, -6.856, 9.776], [0.825, -4.571, 9.776], [-0.825, -9.142, 9.776], [-7.422, -6.856, 9.776], [-5.773, -9.142, 9.776], [-8.247, -2.286, 8.3], [-1.649, -11.427, 8.3], [-6.598, -4.571, 8.3], [-3.299, -2.286, 8.3], [0.0, 0.0, 8.3], [-4.948, -6.856, 8.3], [-1.649, -4.571, 8.3], [-3.299, -9.142, 8.3], [0.0, -6.856, 8.3], [1.649, -9.142, 8.3], [-0.825, -2.286, 7.028], [-4.124, -11.427, 7.028], [0.825, -4.571, 7.028], [-5.773, -2.286, 7.028], [-2.474, 0.0, 7.028], [-7.422, -6.856, 7.028], [-4.124, -4.571, 7.028], [-5.773, -9.142, 7.028], [-2.474, -6.856, 7.028], [-0.825, -9.142, 7.028]]}}, {"contact_thickness": "7 planes", "contact_strains": [0.0129, -0.0076], "area_A2": 113.09, "weight": 0.5, "values": {"electron_barrier_eV": 0.673, "hole_barrier_eV": 1.077, "work_function_of_slab_underside_eV": 4.065, "vacuum_level_change_on_adding_sheet_eV": 0.112, "rigid_work_of_separation_J_per_m2": 0.431, "spacing_between_outer_planes_A": 2.903}, "largest_force_eV_per_A": 0.032, "structure_from_learned_potential": {"cell_A": [[-9.896, 0.0, 0.0], [3.299, -11.427, 0.0], [0.0, 0.0, 28.455]], "symbols": ["W", "Se", "Se", "W", "Se", "Se", "W", "Se", "Se", "W", "Se", "Se", "W", "Se", "Se", "W", "Se", "Se", "W", "Se", "Se", "W", "Se", "Se", "W", "Se", "Se", "W", "Se", "Se", "W", "Se", "Se", "W", "Se", "Se", "Al", "Al", "Al", "Al", "Al", "Al", "Al", "Al", "Al", "Al", "Al", "Al", "Al", "Al", "Al", "Al", "Al", "Al", "Al", "Al", "Al", "Al", "Al", "Al", "Al", "Al", "Al", "Al", "Al", "Al", "Al", "Al", "Al", "Al", "Al", "Al", "Al", "Al", "Al", "Al", "Al", "Al", "Al", "Al", "Al", "Al", "Al", "Al", "Al", "Al", "Al", "Al", "Al", "Al", "Al", "Al", "Al", "Al", "Al", "Al", "Al", "Al", "Al", "Al", "Al", "Al", "Al", "Al", "Al", "Al"], "positions_A": [[-9.17, -15.98, 19.782], [-9.161, -14.075, 21.45], [-9.183, -14.069, 18.131], [-10.822, -13.122, 19.788], [-10.811, -11.215, 21.454], [-10.83, -11.222, 18.13], [-12.47, -10.268, 19.784], [-12.461, -8.362, 21.451], [-12.473, -8.377, 18.12], [-5.863, -15.981, 19.765], [-5.866, -14.082, 21.444], [-5.848, -14.074, 18.114], [-7.511, -13.127, 19.77], [-7.512, -11.226, 21.444], [-7.496, -11.228, 18.12], [-9.161, -10.272, 19.774], [-9.161, -8.366, 21.439], [-9.154, -8.37, 18.124], [-10.816, -7.414, 19.774], [-10.81, -5.508, 21.441], [-10.822, -5.5, 18.126], [-2.564, -15.982, 19.778], [-2.568, -14.081, 21.455], [-2.562, -14.08, 18.12], [-4.211, -13.124, 19.781], [-4.219, -11.222, 21.453], [-4.214, -11.222, 18.116], [-5.86, -10.269, 19.776], [-5.869, -8.364, 21.443], [-5.863, -8.36, 18.107], [-7.511, -7.41, 19.765], [-7.518, -5.509, 21.441], [-7.505, -5.496, 18.106], [-4.218, -7.414, 19.777], [-4.216, -5.511, 21.45], [-4.216, -5.517, 18.119], [-8.314, -2.291, 15.386], [-4.906, 0.008, 15.413], [-6.656, -4.573, 15.362], [-3.253, -2.303, 15.38], [-0.045, 0.014, 15.378], [-4.961, -6.825, 15.355], [-1.613, -4.58, 15.312], [-3.272, -9.097, 15.398], [0.026, -6.845, 15.28], [1.647, -9.118, 15.323], [-0.832, -2.268, 14.072], [-4.115, -11.425, 14.131], [0.825, -4.556, 14.052], [-5.781, -2.264, 14.121], [-2.486, 0.002, 14.09], [-7.405, -6.862, 14.06], [-4.138, -4.539, 14.096], [-5.751, -9.156, 14.1], [-2.485, -6.84, 14.084], [-0.835, -9.144, 14.091], [-3.299, -2.286, 12.583], [0.0, 0.0, 12.583], [-1.649, -4.571, 12.583], [-8.247, -2.286, 12.583], [-4.948, 0.0, 12.583], [0.0, -6.856, 12.583], [-6.598, -4.571, 12.583], [1.649, -9.142, 12.583], [-4.948, -6.856, 12.583], [-3.299, -9.142, 12.583], [-5.773, -2.286, 11.185], [-2.474, 0.0, 11.185], [-4.124, -4.571, 11.185], [-0.825, -2.286, 11.185], [-4.124, -11.427, 11.185], [-2.474, -6.856, 11.185], [0.825, -4.571, 11.185], [-0.825, -9.142, 11.185], [-7.422, -6.856, 11.185], [-5.773, -9.142, 11.185], [-8.247, -2.286, 9.781], [-1.649, -11.427, 9.781], [-6.598, -4.571, 9.781], [-3.299, -2.286, 9.781], [0.0, 0.0, 9.781], [-4.948, -6.856, 9.781], [-1.649, -4.571, 9.781], [-3.299, -9.142, 9.781], [0.0, -6.856, 9.781], [1.649, -9.142, 9.781], [-0.825, -2.286, 8.317], [-4.124, -11.427, 8.317], [0.825, -4.571, 8.317], [-5.773, -2.286, 8.317], [-2.474, 0.0, 8.317], [-7.422, -6.856, 8.317], [-4.124, -4.571, 8.317], [-5.773, -9.142, 8.317], [-2.474, -6.856, 8.317], [-0.825, -9.142, 8.317], [-3.299, -2.286, 7.0], [0.0, 0.0, 7.0], [-1.649, -4.571, 7.0], [-8.247, -2.286, 7.0], [-1.649, -11.427, 7.0], [0.0, -6.856, 7.0], [-6.598, -4.571, 7.0], [1.649, -9.142, 7.0], [-4.948, -6.856, 7.0], [-3.299, -9.142, 7.0]]}, "structure_after_dft": {"cell_A": [[-9.896, 0.0, 0.0], [3.299, -11.427, 0.0], [0.0, 0.0, 28.455]], "symbols": ["W", "Se", "Se", "W", "Se", "Se", "W", "Se", "Se", "W", "Se", "Se", "W", "Se", "Se", "W", "Se", "Se", "W", "Se", "Se", "W", "Se", "Se", "W", "Se", "Se", "W", "Se", "Se", "W", "Se", "Se", "W", "Se", "Se", "Al", "Al", "Al", "Al", "Al", "Al", "Al", "Al", "Al", "Al", "Al", "Al", "Al", "Al", "Al", "Al", "Al", "Al", "Al", "Al", "Al", "Al", "Al", "Al", "Al", "Al", "Al", "Al", "Al", "Al", "Al", "Al", "Al", "Al", "Al", "Al", "Al", "Al", "Al", "Al", "Al", "Al", "Al", "Al", "Al", "Al", "Al", "Al", "Al", "Al", "Al", "Al", "Al", "Al", "Al", "Al", "Al", "Al", "Al", "Al", "Al", "Al", "Al", "Al", "Al", "Al", "Al", "Al", "Al", "Al"], "positions_A": [[-9.164, -15.978, 19.908], [-9.162, -14.073, 21.572], [-9.169, -14.064, 18.236], [-10.816, -13.12, 19.908], [-10.813, -11.215, 21.571], [-10.82, -11.215, 18.23], [-12.464, -10.266, 19.904], [-12.461, -8.361, 21.568], [-12.464, -8.369, 18.22], [-5.86, -15.98, 19.903], [-5.858, -14.076, 21.569], [-5.852, -14.074, 18.229], [-7.509, -13.122, 19.908], [-7.508, -11.219, 21.574], [-7.497, -11.222, 18.235], [-9.158, -10.266, 19.911], [-9.159, -8.361, 21.573], [-9.151, -8.365, 18.236], [-10.81, -7.41, 19.909], [-10.81, -5.504, 21.571], [-10.81, -5.498, 18.236], [-2.56, -15.982, 19.898], [-2.562, -14.08, 21.57], [-2.56, -14.076, 18.223], [-4.207, -13.123, 19.904], [-4.211, -11.22, 21.573], [-4.213, -11.219, 18.224], [-5.857, -10.267, 19.905], [-5.86, -8.36, 21.569], [-5.864, -8.362, 18.222], [-7.508, -7.411, 19.902], [-7.508, -5.504, 21.566], [-7.509, -5.502, 18.222], [-4.213, -7.412, 19.898], [-4.213, -5.509, 21.566], [-4.211, -5.512, 18.218], [-8.273, -2.283, 15.337], [-4.922, -0.006, 15.368], [-6.619, -4.567, 15.322], [-3.278, -2.309, 15.339], [-0.018, 0.009, 15.333], [-4.949, -6.84, 15.327], [-1.64, -4.591, 15.291], [-3.28, -9.127, 15.358], [0.0, -6.86, 15.273], [1.642, -9.133, 15.302], [-0.83, -2.283, 14.032], [-4.116, -11.428, 14.044], [0.822, -4.568, 14.025], [-5.777, -2.274, 14.038], [-2.475, -0.006, 14.037], [-7.415, -6.862, 14.028], [-4.132, -4.557, 14.026], [-5.76, -9.151, 14.038], [-2.479, -6.855, 14.024], [-0.825, -9.151, 14.032], [-3.299, -2.286, 12.529], [0.0, 0.0, 12.529], [-1.649, -4.571, 12.529], [-8.247, -2.286, 12.529], [-4.948, 0.0, 12.529], [0.0, -6.856, 12.529], [-6.598, -4.571, 12.529], [1.649, -9.142, 12.529], [-4.948, -6.856, 12.529], [-3.299, -9.142, 12.529], [-5.773, -2.286, 11.124], [-2.474, 0.0, 11.124], [-4.124, -4.571, 11.124], [-0.825, -2.286, 11.124], [-4.124, -11.427, 11.124], [-2.474, -6.856, 11.124], [0.825, -4.571, 11.124], [-0.825, -9.142, 11.124], [-7.422, -6.856, 11.124], [-5.773, -9.142, 11.124], [-8.247, -2.286, 9.719], [-1.649, -11.427, 9.719], [-6.598, -4.571, 9.719], [-3.299, -2.286, 9.719], [0.0, 0.0, 9.719], [-4.948, -6.856, 9.719], [-1.649, -4.571, 9.719], [-3.299, -9.142, 9.719], [0.0, -6.856, 9.719], [1.649, -9.142, 9.719], [-0.825, -2.286, 8.246], [-4.124, -11.427, 8.246], [0.825, -4.571, 8.246], [-5.773, -2.286, 8.246], [-2.474, 0.0, 8.246], [-7.422, -6.856, 8.246], [-4.124, -4.571, 8.246], [-5.773, -9.142, 8.246], [-2.474, -6.856, 8.246], [-0.825, -9.142, 8.246], [-3.299, -2.286, 6.93], [0.0, 0.0, 6.93], [-1.649, -4.571, 6.93], [-8.247, -2.286, 6.93], [-1.649, -11.427, 6.93], [0.0, -6.856, 6.93], [-6.598, -4.571, 6.93], [1.649, -9.142, 6.93], [-4.948, -6.856, 6.93], [-3.299, -9.142, 6.93]]}}], "run_times": ["starting structure from the learned potential PET-MAD, 2 runs (96 to 106 atoms): 47 to 87 s each on 16 vCPUs (AMD EPYC, Intel Xeon).", "r²SCAN+rVV10 relaxation in our DFT code, 2 runs (96 to 106 atoms): 126 to 254 s each on 60 vCPUs (AMD EPYC).", "r²SCAN+rVV10 single point in our DFT code, 2 runs (96 to 106 atoms): 105 to 167 s each on 60 vCPUs (AMD EPYC, Intel Xeon).", "r²SCAN+rVV10 single points on the whole and its two parts in our DFT code, 2 runs (96 to 106 atoms): 58 to 116 s each on 60 vCPUs (AMD EPYC).", "single point in r²SCAN+rVV10, in our DFT code, 2 runs (60 to 70 atoms): 21 to 22 s each on 16 vCPUs (AMD EPYC, Intel Xeon)."]}